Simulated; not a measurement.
{"film": "amorphous InGaZnO₄", "defect": "an oxygen vacancy", "method": "Plane-wave PAW DFT in VASP 6.6.1, with the potentials In_d, Ga_d_GW, Zn, O and H, at 450 eV, in a periodic amorphous cell of about 72 metal atoms, made self-consistent at the one k-point (¼, ¼, ¼). Each run begins with a rough one in PBEsol, which in a charged cell gives a BRMIX warning, as it starts from neutral atoms. Every run is a single point at a structure that r²SCAN relaxed in our DFT code, in a cell that a learned potential had quenched. A defect's structure is a minimum from a search about one site. It needn't be the lowest there, nor its charge the stable one. The cell has one defect for about 100 O, and a uniform background cancels any charge. Its O are matched to the perfect film's by the least movement, which also names any vacant site, and a distance from the defect is from the nearest of that site and its H. r²SCAN and LAK are meta-GGAs, and HSE06 is a screened hybrid. A shift is a core electron's binding energy, as XPS sees it, less its element's mean in the perfect cell. An initial-state shift has no hole, and is that of the depth of r²SCAN's 1s level, for the metals too. A shift with the hole comes from the cost in total energy of taking an electron from one atom's O 1s, In 3d, Ga 2p or Zn 2p shell and out of the cell, while the valence electrons relax, without spin, and the atoms and the other core electrons are held. That cost less the 1s level's depth is set against its mean over eight O, or two atoms of that metal, drawn at random from the perfect cell, and the difference is added to the initial-state shift. A defect's cell is aligned with the perfect one on the levels of the half of the atoms that lie furthest from the defect. The atoms described are any hydroxyl's O, the nearest metal to any H on metal and, where electrons are trapped, the nearby metal or pair of metals whose spheres gain most s electrons in r²SCAN. Beside an H, those must also match the metals that hold the electrons in our DFT code. If that leaves no O or no metal, the most changed one is added, which is that within 4 Å whose 1s level the defect moves most, up or down. In, Ga and Zn count as bonded to O within 2.65, 2.35 and 2.5 Å, and to H within 2.45, 2.2 and 2.25, and H to O within 1.3.", "film's_making": "The film is modelled by 8 cubic, periodic and stoichiometric cells of 168 atoms, with no surface and no hydrogen of their own. A learned potential cooled each from a melt, at 10 K/ps from 1,900 to 700 K, at no pressure. r²SCAN relaxed the cells to zero pressure, though a cube keeps a shear stress of about 1 GPa, and aged them: it put a vacancy (neutral, and +2) or a proton at each O, or a hydride beside each metal atom, relaxed, undid that and relaxed again, and kept any form that was over 0.04 eV lower with no O–O or metal–metal bond. A wider search can still find lower ones. A sputtered or ALD film isn't made so, and its structure may differ.", "known_errors": "An initial-state shift can have the wrong sign beside a defect: in our first 450 or so defects, r²SCAN's hole added 0.4 to 1.0 eV at a hydroxyl, and took 0.3 to 1.0 eV from a metal with trapped electrons, 0.2 ± 0.1 from a hydride's metal and 0.1 ± 0.2 from an O beside a vacancy. Beside a charged defect that was alone, with no free carriers, the shifts would be roughly 0.2 eV higher for each positive charge and lower for each negative one, which can be 100% of them, and that isn't added. The few drawn atoms leave the zero of the shifts with a hole unsure by about 0.04 eV, or 8% of a shift of 0.5 eV. In five defects' cells, a cutoff of 600 eV or four k-points moved r²SCAN's shifts by at most 0.01 eV, or 2% of their mean size. Between gases, such shifts were within about 5% of those of PySCF with all electrons, though each metal had only two or three gases. No larger cell was tried, and no second code has repeated a film.", "lab_check": "Against hydroxyls' measured O 1s shifts in eight crystalline hydroxides and oxyhydroxides, r²SCAN's were 14% (0.16 eV) off on average, mostly too small, which passes our bar of 25%. LAK's and HSE06's were 12% off. In amorphous InGaZnO₄, ZnGa₂O₄ and ZnAl₂O₄, seven separations of O 1s from a metal's line, less the same in that metal's own oxide, were 92% (0.23 eV) off in r²SCAN, which misses that bar, though the sources themselves scatter by 0.1 to 0.3 eV. The shifts of metal–metal bonds in GaSe and InSe had the right sign and were 33% too small, but are too few for a test. No shift at a vacancy or a hydride was checked.", "series": "XPS shifts: oxygen vacancies in amorphous InGaZnO₄", "cell": {"name": "cell 2, site 132", "atoms_with_no_defect": "In24 Ga24 Zn24 O96", "side_Å": 12.93, "film's_density_g/cm³": 5.84}, "charge": "+2", "metals_about_the_vacant_site_in_the_perfect_film": "Ga2Zn", "atoms_within_4_Å_of_the_defect_or_described_below,_by_their_numbers_in_this_cell,_xyz_in_Å": "the vacant site: 0.00 0.00 0.00; O 101: -0.62 -1.78 -0.61; Ga 25: -0.95 -0.46 -1.87; Zn 58: 0.73 -1.94 0.78; O 140: 1.41 2.16 -0.02; Ga 47: 0.02 2.32 1.23; O 108: -2.25 0.70 -1.18; O 114: 0.45 0.35 -2.71; O 137: -0.09 1.08 2.59; O 117: 2.48 -0.65 1.42; Zn 65: 1.90 1.29 -1.90; O 149: -1.71 2.65 0.62; In 6: -3.03 0.80 0.82; O 87: -2.59 -0.84 1.90; Zn 67: -1.07 -0.79 3.10; O 109: -0.02 -2.29 2.54; Zn 60: 1.63 0.14 3.03; Zn 56: -2.11 2.64 -1.41; In 1: 3.39 1.26 0.86; O 79: 2.14 -3.23 0.39; O 82: -2.14 -1.42 -2.93; In 4: -2.31 -3.05 -0.88; O 155: 3.68 0.91 -1.16", "atoms": [{"line": "O 1s of atom 101", "is": "the most changed O within 4 Å", "neighbours_(and_how_many_O_each_metal_has)": "Ga at 1.86 Å (4 O), Zn at 1.95 Å (4 O), In at 2.13 Å (6 O)", "from_the_defect_Å": 1.99, "in_the_perfect_film": "Ga at 1.91 Å (5 O), Zn at 1.99 Å (4 O), In at 2.01 Å (5 O)", "moved_from_there_Å": 0.58, "initial-state_shift_in_r²SCAN_eV": 0.14, "of_which_the_change_from_the_perfect_film_eV": 0.81, "shift_with_the_hole_eV": {"r²SCAN": 0.28, "LAK": 0.31, "HSE06": 0.29}}, {"line": "Zn 2p of atom 58", "is": "the most changed metal within 4 Å", "neighbours": "O at 1.94, 1.95, 1.95 and 2.26 Å; nearest metal Zn at 3.15 Å", "from_the_defect_Å": 2.22, "in_the_perfect_film": "O at 1.98, 1.99, 2.00 and 2.01 Å; nearest metal Ga at 2.99 Å", "moved_from_there_Å": 0.3, "initial-state_shift_in_r²SCAN_eV": 0.09, "of_which_the_change_from_the_perfect_film_eV": 0.62, "shift_with_the_hole_eV": {"r²SCAN": 0.01, "LAK": 0.0, "HSE06": 0.03}}], "other_atoms_within_4_Å": {"columns": "the atom (and its neighbours), its distance from the defect in Å, its initial-state shift in r²SCAN, and the change in that from the perfect film, in eV", "rows": ["Ga 25 (4 O, was 5 O) 2.15 -0.11 0.57", "O 140 (In2GaZn) 2.58 0.47 0.17", "Ga 47 (4 O) 2.63 0.58 0.61", "O 108 (InGaZn, was InGaZn2) 2.64 0.19 0.28", "O 114 (GaZn2) 2.77 0.23 0.61", "O 137 (GaZn3) 2.81 0.48 0.23", "O 117 (In2Zn2, was In2Zn) 2.93 0.06 0.51", "Zn 65 (4 O) 2.98 0.30 0.10", "O 149 (InGaZn2) 3.21 0.76 0.17", "In 6 (5 O) 3.24 0.28 0.12", "O 87 (InGaZn) 3.32 -0.13 -0.02", "Zn 67 (4 O) 3.38 -0.02 0.02", "O 109 (Zn4) 3.42 -0.13 0.07", "Zn 60 (4 O) 3.44 0.13 0.10", "Zn 56 (4 O) 3.66 0.54 -0.01", "In 1 (6 O, was 5 O) 3.71 0.61 0.21", "O 79 (InGaZn2) 3.89 0.10 0.26", "O 82 (In2GaZn, was InGaZn) 3.89 -0.01 0.78", "In 4 (6 O, was 5 O) 3.92 0.34 0.51", "O 155 (InGaZn2) 3.97 -0.04 0.05"]}, "initial-state_shifts_in_r²SCAN_of_the_cell's_95_O": {"mean_change_from_the_perfect_film_of_the_12_within_4_Å_eV": 0.33, "greatest_eV": {"here": 0.86, "at_the_same_sites_in_the_perfect_film": 0.64}, "number_over_+0.8_eV": {"here": 1, "at_the_same_sites_in_the_perfect_film": 0}}, "rough_addition_to_the_shifts_beside_the_defect_if_it_were_alone,_with_no_background_or_free_carriers,_as_a_point_charge_in_the_film's_calculated_static_permittivity_eV": 0.39, "mean_seconds_for_one_hole_on_16_vCPUs,_with_the_last_two_starting_from_r²SCAN's_orbitals": {"the start in PBEsol": 249, "r²SCAN": 379, "LAK": 380, "HSE06": 2120}, "run_times": ["r²SCAN ground state, with core levels and field gradients, in VASP, 2 runs (167 to 168 atoms): 715 to 1,333 s each on 16 vCPUs (AMD EPYC).", "single points with a core hole in r²SCAN, then LAK, then HSE06, in VASP, 2 runs (167 atoms): 3,003 to 3,255 s each on 16 vCPUs (Intel Xeon).", "LAK ground state, with core levels and field gradients, in VASP (167 atoms): 830 s on 16 vCPUs (AMD EPYC).", "HSE06 ground state, with core levels and field gradients, in VASP (167 atoms): 2,582 s on 16 vCPUs (AMD EPYC)."]}